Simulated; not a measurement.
{"formula": "Cs2HgCl", "space_group": "Cmcm", "property": "Bader charges", "method": {"name": "r²SCAN+rVV10, with Bader's analysis of the density", "program": "our DFT code", "known_error": "In our tests on over 100 crystals, our DFT code's and VASP's mean charges of an element differed by 0.01 e in the median, and by about 0.3 e at most, in perchlorates, where our DFT code's match a calculation with all the electrons."}, "notes": ["Sites are numbered by element in the order of the structure's list, and are given only where an element's atoms differ by 0.05 e or more.", "A Bader charge is not an oxidation state: in a salt it's usually smaller, and in an alloy it also counts how the atoms share the space.", "Our own script averages the atoms' charges, and gives any maximum of the density on a bond between two like atoms of a non-metal or metalloid to those atoms.", "Electrons between the atoms, as in an electride, count as an atom's unless the density has a maximum there.", "The values leave out spin–orbit coupling."], "structure": {"cell": {"a": 5.014, "b": 28.802, "c": 4.981}, "sites": [["Cs", "4c", 0, 0.0744, 0.25], ["Cs", "4c", 0, 0.3122, 0.25], ["Hg", "4c", 0, 0.4717, 0.25], ["Cl", "4c", 0, 0.1941, 0.25]], "relaxed_in": "r²SCAN+rVV10", "starting_structure": "a calculated one from the Alexandria database"}, "values": {"mean_charges_e": {"Cs": 0.74, "Hg": -0.6, "Cl": -0.87}, "charges_of_unlike_sites_e": {"Cs1": 0.65, "Cs2": 0.82}, "mean_basin_volumes_Å3": {"Cs": 44.7, "Hg": 46.2, "Cl": 41.3}}, "ground_state": {"method": "r²SCAN+rVV10", "program": "our DFT code", "energy_above_hull_meV_per_atom": 56, "magnetic_order": "none"}, "run_times": {"this_property": ["Our DFT code, r²SCAN+rVV10 single point with Bader charges (8 atoms, 240 k-points): 19 s on 16 vCPUs (Intel Xeon)."]}}